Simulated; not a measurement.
{"material": "amorphous Zr₉₂Hf₈ oxide", "family": "amorphous high-κ oxides", "design": {"base": "Zr", "second": "Hf", "second_percent": 8, "third": null, "third_percent": 0, "fourth": null, "fourth_percent": 0, "nitrogen": 0}, "nominal_atomic_percent": {"Hf": 2.67, "O": 66.67, "Zr": 30.67}, "method": "One cell of this glass, which learned potentials quenched from the melt and DFT then relaxed. One cell's values scatter about the glass's. Springs kept the hot anions from pairing. So fast a quench leaves more disorder than a real glass has, and the composition may really crystallise or unmix. VASP then calculated the cells in r²SCAN+rVV10 at one k-point, without spin. A cell counts as relaxed if no force is over 0.15 eV/Å. A learned potential proposes how the ions follow a strain or a field, and directions in which it slides are pinned. That can leave one cell's modulus a fifth too high. The moduli are Voigt's averages, an upper bound. Neighbours are counted within 1.32 times the cation's usual distance to its three nearest anions, and their means are over the cations. The mean bond length averages each kind of bond's median. The formation energy is from the elements' crystals and molecules, whose runs had their own cutoff and k-meshes, with no correction. The electrons' responses are plain r²SCAN's. The spectrum is of independent electrons on a finer mesh, with the empty bands raised by HSE06's shift. Tauc's line is fitted where α is 30,000 to 200,000 per cm, and no gap is given where it ends well below the cells' lowest transitions. The index is at 633 nm, from ε∞ in a finite field, with that spectrum's dispersion.", "check_against_measurements": {"summary": "Against measurements on dense films and bulk glasses of oxides and oxynitrides, this method's mean error, and its root-mean-square error in a change, were: density 1% low and 5% (45 cases); Young's modulus 18% low and 21% (29 cases); index 1% high and 3% (34 cases); dielectric constant κ 3% low and 37% (76 cases); Tauc gap 13% low and 23% (31 cases, and 1 with no value). Over amorphous materials of all sorts, they were 1% high and 2% for 50 bond lengths, and 1% high and 13% for 53 coordination numbers. No formation energy or thermal conductivity was compared.", "properties": {"density": {"bar": "met", "least_change_taken_as_resolved": "12%"}, "Young's modulus": {"bar": "missed, with an error in a change of 21% (23% among films), against a bar of 11% and 64% for predicting no change", "least_change_taken_as_resolved": "26%"}, "refractive index": {"bar": "missed, with an error in a change of 4.1% among films, against a bar of 3.5% and 19% for predicting no change", "least_change_taken_as_resolved": "7%"}, "dielectric constant κ": {"bar": "missed, with an error in a change of 37% (45% among films), against a bar of 15% and 90% for predicting no change", "least_change_taken_as_resolved": "57%"}, "Tauc gap": {"bar": "missed, with an error in a change of 23%, against a bar of 9% and 39% for predicting no change", "least_change_taken_as_resolved": "26%"}, "mean bond length": {"bar": "missed, with an error in a change of 2.7% among films, against a bar of 2% and 22% for predicting no change", "least_change_taken_as_resolved": "4%"}, "mean coordination number": {"bar": "missed, with an error in a change of 13% (15% among films), against a bar of 10% and 69% for predicting no change", "least_change_taken_as_resolved": "17%"}}}, "known_limit": "In the comparison with measurements, five of nine films with much La or Zr had a calculated κ of 1.6 to 1.8 times the measured one, though two of LaLuO₃ had a third too little. So a rise in κ that comes from adding either may not be real.", "atoms_in_the_cell": {"Hf": 3, "O": 66, "Zr": 30}, "density_g_per_cm3": 5.775, "youngs_modulus_gpa": 142.131, "mean_coordination": 6.424, "mean_bond_length_angstrom": 2.131, "formation_energy_ev_per_atom": -3.664, "bulk_modulus_gpa": 132.745, "shear_modulus_gpa": 53.774, "failures": [], "structure_from_the_learned_potential": {"cubic_cell_side_angstrom": 10.765, "positions_angstrom": {"Hf": [[9.618, 2.035, 9.661], [5.996, 9.004, 1.248], [4.196, 9.259, 6.564]], "O": [[2.065, 0.406, 0.471], [1.976, 0.24, 3.852], [5.167, 8.314, 5.089], [8.387, 7.536, 4.712], [5.352, 10.165, 10.51], [10.707, 2.861, 3.126], [10.71, 9.054, 6.775], [1.815, 3.552, 4.994], [2.629, 7.913, 3.24], [4.356, 0.105, 7.884], [3.661, 7.363, 7.284], [4.703, 9.733, 2.654], [9.857, 8.764, 9.821], [0.358, 3.605, 9.41], [6.004, 4.029, 7.374], [4.62, 7.346, 1.127], [5.986, 1.896, 8.699], [2.065, 8.996, 9.245], [0.145, 6.249, 9.597], [2.618, 6.296, 10.281], [2.529, 2.25, 2.291], [10.012, 0.426, 3.997], [2.305, 9.655, 6.583], [6.428, 7.621, 2.846], [2.782, 5.081, 7.917], [5.346, 3.541, 0.186], [1.631, 1.255, 6.773], [7.665, 10.027, 4.452], [9.173, 7.469, 2.131], [0.462, 6.102, 4.606], [7.707, 9.907, 1.665], [9.273, 4.872, 3.428], [2.824, 3.901, 0.278], [10.349, 2.04, 0.789], [3.837, 5.684, 4.767], [8.283, 5.727, 9.28], [8.989, 2.943, 5.29], [6.724, 2.139, 5.742], [7.627, 2.362, 2.802], [3.823, 3.328, 6.458], [0.204, 0.306, 9.166], [4.917, 1.502, 1.645], [9.098, 5.423, 6.295], [4.571, 0.319, 5.358], [6.338, 6.45, 6.714], [0.648, 7.634, 0.894], [1.686, 5.294, 2.291], [8.309, 0.413, 9.356], [7.287, 4.826, 1.644], [0.048, 8.653, 4.245], [5.559, 5.653, 9.404], [4.534, 5.068, 2.35], [0.183, 3.754, 6.864], [10.602, 10.128, 1.738], [9.886, 0.613, 6.617], [4.576, 2.748, 3.824], [8.585, 3.306, 8.258], [8.113, 2.915, 10.722], [9.931, 5.115, 0.848], [7.536, 10.44, 6.942], [6.608, 4.869, 4.34], [2.854, 2.021, 9.0], [7.3, 7.885, 10.504], [5.889, 8.824, 7.861], [0.519, 6.463, 7.262], [8.443, 8.014, 7.444]], "Zr": [[4.33, 5.507, 0.304], [3.98, 0.664, 3.403], [10.609, 4.102, 4.821], [7.736, 6.106, 3.131], [10.146, 7.324, 5.83], [7.084, 8.582, 5.852], [2.001, 3.227, 7.384], [8.381, 0.996, 5.336], [6.316, 10.683, 8.947], [5.077, 1.874, 6.76], [3.433, 2.0, 0.358], [9.985, 4.97, 8.2], [0.888, 7.189, 2.905], [0.741, 9.507, 0.03], [2.994, 4.069, 3.52], [9.073, 3.444, 1.859], [4.448, 5.467, 6.687], [0.704, 10.514, 5.469], [0.711, 1.16, 2.374], [7.489, 4.173, 5.961], [1.102, 5.016, 0.232], [9.358, 9.895, 8.059], [4.458, 7.194, 3.31], [2.017, 7.022, 8.473], [2.207, 0.18, 8.382], [9.308, 7.034, 0.086], [6.832, 7.092, 8.665], [9.014, 9.428, 2.991], [5.943, 3.257, 2.317], [6.767, 3.754, 9.406]]}}, "structure_relaxed_by_dft": {"cubic_cell_side_angstrom": 10.756, "positions_angstrom": {"Hf": [[9.62, 2.017, 9.672], [6.001, 9.006, 1.24], [4.178, 9.257, 6.584]], "O": [[2.248, 0.351, 0.046], [1.969, 0.247, 3.903], [5.14, 8.309, 5.088], [8.349, 7.496, 4.725], [5.351, 10.177, 10.518], [10.672, 2.889, 3.158], [10.703, 9.034, 6.786], [1.793, 3.549, 4.979], [2.581, 7.91, 3.205], [4.363, 0.089, 7.921], [3.655, 7.35, 7.266], [4.671, 9.688, 2.665], [9.861, 8.741, 9.794], [0.335, 3.577, 9.423], [5.961, 4.009, 7.411], [4.631, 7.358, 1.108], [5.987, 1.89, 8.755], [2.048, 8.944, 9.201], [0.16, 6.22, 9.586], [2.622, 6.267, 10.269], [2.519, 2.123, 2.213], [9.998, 0.445, 4.0], [2.296, 9.663, 6.621], [6.42, 7.632, 2.844], [2.776, 5.072, 7.885], [5.355, 3.535, 0.211], [1.623, 1.25, 6.82], [7.678, 10.013, 4.447], [9.172, 7.47, 2.136], [0.462, 6.104, 4.623], [7.719, 9.92, 1.656], [9.269, 4.906, 3.416], [2.843, 3.878, 0.298], [10.371, 2.037, 0.81], [3.793, 5.705, 4.739], [8.281, 5.721, 9.281], [8.95, 2.952, 5.285], [6.687, 2.133, 5.781], [7.632, 2.377, 2.829], [3.843, 3.363, 6.351], [0.175, 0.3, 9.152], [4.954, 1.484, 1.664], [9.079, 5.414, 6.301], [4.557, 0.334, 5.383], [6.339, 6.411, 6.707], [0.639, 7.622, 0.874], [1.659, 5.268, 2.284], [8.3, 0.404, 9.358], [7.276, 4.833, 1.631], [0.018, 8.643, 4.236], [5.566, 5.652, 9.415], [4.533, 5.089, 2.359], [0.173, 3.739, 6.861], [10.675, 10.145, 1.728], [9.866, 0.618, 6.62], [4.53, 2.754, 3.794], [8.566, 3.284, 8.255], [8.124, 2.91, 10.732], [9.925, 5.115, 0.85], [7.504, 10.431, 6.942], [6.601, 4.826, 4.336], [2.993, 2.122, 8.886], [7.29, 7.901, 10.49], [5.871, 8.795, 7.853], [0.497, 6.447, 7.256], [8.426, 8.008, 7.432]], "Zr": [[4.332, 5.507, 0.311], [3.967, 0.654, 3.417], [10.57, 4.124, 4.84], [7.71, 6.108, 3.138], [10.113, 7.321, 5.84], [7.058, 8.573, 5.832], [2.026, 3.225, 7.292], [8.351, 1.005, 5.344], [6.323, 10.66, 8.945], [5.043, 1.894, 6.827], [3.52, 1.992, 0.3], [9.976, 4.947, 8.199], [0.834, 7.167, 2.895], [0.763, 9.489, 10.746], [2.993, 4.096, 3.514], [9.068, 3.459, 1.856], [4.431, 5.47, 6.657], [0.719, 10.504, 5.524], [0.665, 1.19, 2.464], [7.457, 4.166, 5.993], [1.11, 4.971, 0.221], [9.348, 9.883, 8.051], [4.425, 7.245, 3.297], [2.008, 6.997, 8.458], [2.248, 0.227, 8.484], [9.311, 7.023, 0.085], [6.827, 7.085, 8.652], [9.035, 9.453, 2.98], [5.943, 3.257, 2.336], [6.77, 3.755, 9.418]]}}, "run_times": ["melt and quench on the learned potential PET-MAD-S 1.6 (with VASP's single points, to correct its pressure), 6 runs (99 to 102 atoms): 4,751 to 11,082 s each on 4 vCPUs (AMD EPYC).", "r²SCAN+rVV10 relaxation in VASP, 6 runs (99 to 102 atoms): 320 to 916 s each on 16 vCPUs (AMD EPYC).", "r²SCAN response to a field in VASP, 4 runs (99 to 102 atoms): 1,054 to 2,153 s each on 16 vCPUs (AMD EPYC, Intel Xeon).", "r²SCAN+rVV10 force constants in VASP, 4 runs (99 to 102 atoms): 506 to 771 s each on 16 vCPUs (AMD EPYC).", "r²SCAN+rVV10 elastic constants in VASP, with no result: 1,333 s on 16 vCPUs (Intel Xeon).", "HSE06 levels in VASP, 4 runs (99 to 102 atoms): 267 to 360 s each on 16 vCPUs (AMD EPYC, Intel Xeon).", "r²SCAN optical spectrum in VASP, 4 runs (99 to 102 atoms): 689 to 973 s each on 16 vCPUs (AMD EPYC, Intel Xeon).", "r²SCAN+rVV10 elastic constants in VASP, 5 runs (99 to 102 atoms): 815 to 4,651 s each on 16 vCPUs (AMD EPYC)."]}